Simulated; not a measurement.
{"formula": "TlMgVCl6", "space_group": "C2/c", "property": "magnetocrystalline anisotropy and orbital moments", "method": {"name": "r²SCAN with spin–orbit coupling, in the projected form, by second variation", "program": "dft", "known_error": "Our tests hardly cover such a crystal, and so don't give its error. r²SCAN has no unique form for spins that can tilt. On 60 random magnets with small cells, in the DFT code but with older PAW data and coarser k-meshes, the spin–orbit part in its multicollinear form, which we trust less, differed from the projected form's by a median of 21%, and had the other sign for 6. In the projected form, second variation came within 10% of self-consistent runs for 56 of the 58 of those that had both."}, "notes": ["These values belong to the calculated collinear order, which may well not be the real one, and another order would have others.", "With so heavy an element, second variation can be a third off a self-consistent result.", "The remaining notes are on the crystal's structure and ground state.", "In our tests on five chlorides and bromides, the gap in r²SCAN with a U was up to 1.5 eV too narrow.", "r²SCAN+U+rVV10 can choose the wrong magnetic order, or give one to a crystal that really has none.", "With a U, an order of the d orbitals can distort a crystal far more than it really does."], "caution": "Some of these results are doubtful; see the notes after them.", "values": {"anisotropy_constant_MJ_per_m3": 0.0032, "anisotropy_energy_meV_per_magnetic_atom": 0.0049, "easy_axis": "[1 0 −4]", "hard_axis": "[1 0 0.06]", "direction_is_clear_of_the_known_error": false, "spin_magnetisation_T": 0.1, "orbital_moments_μB": {"spins along [1 0 −4]": {"V": -0.036}, "spins along b": {"V": -0.034}}}, "structure": {"cell": {"a": 6.36, "b": 10.989, "c": 13.83, "beta": 90.59}, "sites": [["Tl", "4a", 0, 0, 0], ["Mg", "4e", 0, 0.3331, 0.25], ["V", "4e", 0, 0.668, 0.25], ["Cl", "8f", 0.1233, 0.4946, 0.8519], ["Cl", "8f", 0.1786, 0.1896, 0.8509], ["Cl", "8f", 0.1938, 0.182, 0.3501]], "relaxed_in": "r²SCAN+U+rVV10 (U = 1 eV on V)", "starting_structure": "a calculated one from the Alexandria database"}, "ground_state": {"method": "r²SCAN+U+rVV10", "program": "dft", "energy_above_hull_meV_per_atom": 27, "magnetic_order": "ferromagnetic", "kind_of_order_is_decided_in_this_method": false}, "notes_on_the_results": {"notes": ["These values may be far off, even in sign, since it is an insulator whose V has 2 of one spin's d orbitals, and none of the other's, over 80% full.", "Spin–orbit coupling is added to the collinear state by second variation. In r²SCAN the spin moments within atomic spheres are V 1.73 μB. This calculation leaves out the U, so its moments and gap differ from the ground state's. Without spin–orbit coupling, and on a rough k-mesh, the gap is about 0.9 eV.", "The easiest direction comes out as [1 0 −4]. Spins along b cost 0.0049 meV per magnetic atom more, and along [1 0 0.06], the hardest, 0.1420. The barrier between the first two is K = 0.0032 MJ/m³. K is less than semilocal functionals usually miss by in an insulator, so which direction is easier isn't settled.", "In meV per magnetic atom, the energy along b less that along [1 0 −4] is made of +0.0060 from spin–orbit coupling in second variation and −0.0011 from the dipolar fields between the atoms (without a sample's shape). Half the change in each element's spin–orbit energy is Tl +0.0014, Mg +0.0000, V +0.0132, Cl −0.0084. That splits what two elements cause together equally between them, and would add up to the first part if second order were exact.", "Orbital moments are means over a site's atoms, projected on orthogonalised (Löwdin) atomic orbitals, in second variation, and positive where parallel to the atom's spin.", "The anisotropy field 2|K|/M would be 0.085 T and the hardness 0.66, but no field, magnetic hardness or energy product is given as a value, since K's sign isn't settled.", "The dipolar part is summed over the spin density of the run without spin–orbit coupling. It leaves out each atom's field on itself, taking an atom to be all the points that lie nearest to it. With touching spheres as the atoms, it would be −0.0008 meV per magnetic atom, in place of −0.0011.", "In its projected form, r²SCAN sees the spin density only along the direction that is being tested, so a tilt of the spins away from that direction has no exchange field.", "The finest k-mesh has 240 points, with a smearing of 0.05 eV. The directions are compared by their free energies at that smearing. The PAW data and the cutoff, of 429 eV, are the defaults of the DFT code.", "The anisotropy is for 0 K, and includes the dipolar energy. We haven't tested the orbital moments against measurements. The anisotropy belongs to the distorted crystal, and can be quite different in space group P-31c, with which the relaxation began.", "The remaining notes are on the crystal's structure and ground state.", "The crystal's relaxation began in space group P-31c with 18 atoms in the primitive cell, and didn't keep that symmetry.", "The magnetic order is undecided, since the lowest states are too close to rank with confidence.", "The gap depends on the order: in r²SCAN+U+rVV10 and on the same k-points, another state, with opposed spins and no net moment, has a gap that is 0.16 eV wider."]}, "run_times": {"this_property": ["r²SCAN single point, 2 runs (18 atoms, 30 k-points, spin-polarised): 25 to 30 s each on 4 vCPUs (Intel Xeon).", "NumPy and SciPy, dipolar sum over the spin density: 14 s on 4 vCPUs (Intel Xeon).", "r²SCAN single point with force-theorem magnetic anisotropy, continued from the converged state, 2 runs (18 atoms, 30 k-points, spin-polarised): 62 s and 2.4 min (240-point k-mesh for the non-self-consistent bands) on 4 vCPUs (Intel Xeon).", "Together these used 18 vCPU-minutes."]}}